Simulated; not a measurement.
{"formula": "Fe5Ga", "space_group": "Cmmm", "property": "relaxed structure and formation energy", "method": {"name": "r²SCAN", "program": "dft", "known_error": "On magnetic metals in our tests, it missed measured formation enthalpies by 0.08 eV per atom and volumes by 2% on average. Its competing phases and elements may have used one too. Put on one zero, their energies agreed within 0.13 meV per atom in nine of ten, but about one magnetic run in fifty ended in another state."}, "notes": ["A learned potential took the relaxation's first steps, and DFT finished it. No distortion of lower symmetry was looked for, except any that an order of spins or orbitals brings, so the crystal may be unstable against one.", "The hull is built from a list of measured and predicted phases of these elements, in the same method. Most of those were relaxed by a learned potential and then loosely by DFT, which in a few left the potential's cell as it was.", "In our tests the cohesive energies of 22 transition metals missed by 0.4 eV per atom on average, and a compound carries its elements' errors in proportion.", "The states at the Fermi level are averaged over about 0.1 eV.", "A label such as Fe1 counts that element's sites, in the structure's order.", "The formation energy is relative to ferromagnetic bcc Fe and α-Ga.", "r²SCAN puts the magnetic metals Cr, Fe and Co too low in energy beside many of their compounds, so one that has been made can seem unstable, most of all where that element is among its competing phases. In our tests, the formation energies of CoSb, Co₂P, Zr₂Co, HfCo₂, FeGe, FeSi and Cr₃Si lay about 0.1 to 0.2 eV per atom above measured ones, but those of Pt's alloys with Cr or Fe (CrPt₃, FePt, FePt₃ and Fe₃Pt) lay about as far below.", "r²SCAN can give a metal moments that are too large, or that the real one lacks, and can choose the wrong order."], "values": {"formation_energy_eV_per_atom": -0.067, "energy_above_hull_meV_per_atom": 23, "cohesive_energy_eV_per_atom": 4.43, "band_gap_eV": 0.0, "states_at_fermi_level_per_eV_per_atom": 0.52, "unenhanced_sommerfeld_coefficient_mJ_per_K2_per_mol_of_atoms": 1.22, "density_g_per_cm3": 7.99, "volume_Å3_per_atom": 12.09, "magnetic_order": "ferromagnetic", "kind_of_order_is_decided_in_this_method": true, "net_moment_μB_per_formula_unit": 13.12, "dimensions_of_bonding": 3, "is_polar": false, "nearest_neighbours_Å": {"Fe–Fe": 2.48, "Fe–Ga": 2.51}, "neighbours": {"Fe1": "8 Fe (4 at 2.48 and 4 at 2.85 Å) and 4 Ga at 2.51 Å", "Fe2": "10 Fe at 2.49 to 2.85 Å and 2 Ga at 2.55 Å", "Fe3": "10 Fe (8 at 2.48 to 2.51 and 2 at 2.86 Å) and 2 Ga at 2.78 Å", "Ga": "12 Fe (4 at 2.51, 4 at 2.55 and 4 at 2.78 Å)"}, "shortest_distances_of_other_pairs_Å": {"Ga–Ga": 3.06}, "lowest_mixture_of_other_formulas": [{"formula": "Fe7Ga", "space_group": "I4/mmm", "share_of_atoms": 0.667, "formation_energy_eV_per_atom": -0.064, "structure_is_from": "Alexandria"}, {"formula": "Fe3Ga", "space_group": "Pm-3m", "share_of_atoms": 0.333, "formation_energy_eV_per_atom": -0.126, "structure_is_from": "the Materials Project"}], "energy_above_that_mixture_meV_per_atom": 18}, "structure": {"cell": {"a": 3.978, "b": 11.902, "c": 3.063}, "sites": [["Fe", "2a", 0, 0, 0], ["Fe", "4i", 0, 0.329, 0], ["Fe", "4j", 0, 0.1637, 0.5], ["Ga", "2c", 0.5, 0, 0.5]], "relaxed_in": "r²SCAN", "before_relaxation": {"source": "a calculated one from the Alexandria database", "space_group": "Cmmm", "cell": {"a": 3.975, "b": 11.912, "c": 3.024}, "sites": [["Fe", "2a", 0, 0, 0], ["Fe", "4i", 0, 0.3297, 0], ["Fe", "4j", 0, 0.1649, 0.5], ["Ga", "2c", 0.5, 0, 0.5]]}}, "notes_on_the_results": {"notes": ["The crystal lies 23 meV per atom above another structure of this formula, one built by analogy with a form of Fe₄GaAl, in space group C2/m. That structure has a formation energy of −0.090 eV per atom and 11.9 Å³ per atom, and is listed with 6 atoms in its primitive cell. On its own mesh of k-points, that structure's gap is zero in r²SCAN.", "The relaxed crystal is itself among the listed phases, one from Alexandria."]}, "run_times": {"relaxation_and_ground_state": ["The learned potential PET-OMat, first guess at the structure, which DFT may not use (6 atoms): 12 s on 4 vCPUs (Intel Xeon).", "r²SCAN single point, 33 runs: from 4 s (6 atoms, 660 k-points, light settings) to 89 s (12 atoms, 378 k-points, spin-polarised, light settings) on 4 vCPUs, summing to 14 min.", "r²SCAN relaxation, 4 runs (spin-polarised): from 25 s (6 atoms, 560 k-points, 6 steps) to 69 s (12 atoms, 252 k-points, 6 steps) on 4 vCPUs, summing to 3.0 min.", "r²SCAN single point with band energies (6 atoms, 1,188 k-points, bands at 432 k-points, spin-polarised): 29 s on 4 vCPUs (AMD EPYC 9R45).", "Together these used 69 vCPU-minutes."]}}